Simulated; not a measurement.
{"formula": "Y4RhAg3", "space_group": "P4/mmm", "property": "optical response and colour of a metal", "method": {"name": "r²SCAN", "program": "dft", "known_error": "In our tests on 21 metals, its reflectance near 633 nm missed the measured one by 4 percentage points in the median, but by 19 to 28 in copper, TiN and AuAl₂, and in an earlier test by 38 in VN."}, "notes": ["The spectrum is that of independent particles, without local fields or spin–orbit coupling. The free electrons' damping isn't calculated, but taken as 0.1 eV. The transitions between bands are smeared by 0.1 eV, and their lifetimes, which would smooth peaks and dips, are left out.", "A reflectance is a flat surface's at normal incidence, and the colour is that of its mirror reflection in daylight. They and ε are means over polarisations. The film is free-standing and has that mean ε, and the sunlight is AM1.5G. The sphere is far smaller than the wavelength, and a value for a range is a mean over photon energy.", "r²SCAN puts the filled d bands of Ag too high, so any transitions from them begin too low, in a true metal by some tenths of an eV.", "The lowest plasmon is taken as the first energy at which ε₁ rises through zero with an ε₂ under 2, or under 5 if that zero is sharp. The strongest peak of energy loss can lie far higher. Over 8 eV ε₁ often grazes zero, so the plasmon can be many eV wide, and another zero could have counted. Its energy hasn't been tested against measurement."], "values": {"unscreened_plasma_energy_of_free_electrons_eV": 4.95, "least_unscreened_plasma_energy_over_polarisations_eV": 4.82, "polarisation_of_plasmon_and_onset": "none, as they are those of the mean ε", "lowest_plasmon_eV": 11.6, "interband_onset_eV": null, "reflectance_percent": {"450 nm": 37, "550 nm": 40, "633 nm": 49, "650 nm": 52}, "permittivity_at_633_nm": {"ε1": -3.3, "ε2": 6.8}, "interband_ε2": {"0.5 eV": 67, "0.75 eV": 35, "1 eV": 18, "1.25 eV": 9.3, "1.5 eV": 6.5, "2 eV": 6.5, "3 eV": 6.7, "5 eV": 7.7}, "plasmonic_quality_−ε1/ε2_at_633_nm": 0.49, "colour_CIELAB": {"L*": 70, "a*": 6, "b*": 6, "C*": 9}, "sunlight_absorbed_by_an_opaque_piece_percent": 39, "daylight_through_a_10_nm_film_percent": 51, "width_of_hyperbolic_range_eV": 0.0, "absorption_of_a_small_sphere_in_water_um2_per_um3": {"400 to 700 nm": 31, "700 to 1350 nm": 8.1}, "mean_interband_ε2_from_800_to_2500_nm": 23}, "structure": {"cell": {"a": 3.545, "c": 14.504}, "sites": [["Y", "2g", 0, 0, 0.1133], ["Y", "2g", 0, 0, 0.3717], ["Rh", "1c", 0.5, 0.5, 0], ["Ag", "1d", 0.5, 0.5, 0.5], ["Ag", "2h", 0.5, 0.5, 0.2442]], "relaxed_in": "r²SCAN", "starting_structure": "a calculated one from the Alexandria database"}, "ground_state": {"method": "r²SCAN", "program": "dft", "energy_above_hull_meV_per_atom": 9, "magnetic_order": "none"}, "notes_on_the_results": {"notes": ["The free electrons' plasma energy is 4.95 eV (5.0 across c and 4.8 along c). The mean ε₁ first rises through zero at 2.40 eV, but with an ε₂ of 6.6 that is too damped to count as a plasmon. The lowest zero that is sharp, or has little loss, is the plasmon at 11.60 eV.", "Up to 8 eV, the mean ε₂ of the transitions between bands has a local peak of 8.4 at 4.6 eV. It is already over 1 at 0.3 eV, the lowest energy that is looked at, so no onset is given. A clear window, in which it stays under 1 just above the plasmon, is looked for only where the plasmon lies under 5 eV.", "At 633 nm, depending on the polarisation, it reflects 47% across c and 54% along c, a contrast of 7 points.", "The absorption of a small sphere of it in water has no strong, clear peak between 0.5 and 5 eV. The sphere's plasmon needs ε₁ near −3.5 and a small ε₂.", "From 5.46 eV to 6.12 eV, ε₁ is negative for one polarisation and positive for another, and that is the widest of several such stretches. But to count as hyperbolic it has to be larger in size than ε₂ in both, and no such range is 0.05 eV wide. Within that stretch it comes nearest at 5.80 eV, where ε is −1.2 + 6.3i across c and 0.61 + 6.3i along c."]}, "run_times": {"this_property": ["r²SCAN single point with independent-particle optics (8 atoms, 324 k-points, 162-point k-mesh for the optics, 139 bands, k·p interpolation between the k-points): 70 s on 4 vCPUs (AMD EPYC)."]}}